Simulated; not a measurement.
{"formula": "Fr2LiCeBr6", "space_group": "Fm-3m", "property": "refractive index and optical absorption", "method": {"name": "r²SCAN+U by independent particles, moved to HSE06's gap, without excitons, local fields, phonons or spin–orbit coupling", "program": "dft", "known_error": "We have no test on magnets, and in our tests on 54 other crystals with direct gaps over 1.2 eV, it missed the refractive index measured below the gap by 3% on average."}, "notes": ["Spin–orbit coupling, which is left out, splits a partly filled f shell, and may change the gap and this spectrum markedly.", "The onsets share the error of HSE06's gap. We have no test on such magnets, and in our tests on 44 magnetic insulators of 3d metals HSE06 missed the measured gap by 0.7 eV on average.", "The remaining notes are on the crystal's structure and ground state.", "Nearly all the compounds of Fr from which the hull is built are copies of like elements' compounds, so a missing competing phase is likelier than usual.", "In our tests on UO₂, CeO₂ and CeF₃, the gap in r²SCAN+U was about 1 to 3 eV too narrow (against the measured gaps in Chen and Kaltsoyannis, J. Phys. Chem. C 126, 11426, 2022; Lukens et al., Chemical Science, 2023; and Itoh et al., Journal of Luminescence, 2009).", "r²SCAN+U can choose the wrong magnetic order, or give one to a crystal that really has none."], "caution": "Some of these results are doubtful; see the notes after them.", "structure": {"cell": {"a": 11.332}, "sites": [["Fr", "8c", 0.25, 0.25, 0.25], ["Li", "4a", 0, 0, 0], ["Ce", "4b", 0.5, 0.5, 0.5], ["Br", "24e", 0.244, 0, 0]], "relaxed_in": "r²SCAN+U (U = 1 eV on Ce)", "starting_structure": "a guess, made by putting other elements into another crystal's structure, with its cell estimated from like compounds, by learned potentials and a fit to DFT's volumes"}, "values": {"refractive_index_at_long_wavelengths": 1.69, "electronic_permittivity": 2.84, "refractive_index_at_589_nm": 1.71, "abbe_number": 51, "onset_of_direct_absorption_at_1_per_μm_eV": 6.13, "onset_above_band_gap_eV": 1.32, "onset_of_direct_absorption_at_10_per_μm_eV": 7.07, "direct_absorption_at_589_nm_per_μm": 0, "efficiency_of_an_ideal_solar_cell_0.5_μm_thick_by_direct_absorption_percent": 0.0}, "ground_state": {"method": "r²SCAN+U", "program": "dft", "energy_above_hull_meV_per_atom": 0, "magnetic_order": "ferromagnetic", "kind_of_order_is_decided_in_this_method": false}, "notes_on_the_results": {"notes": ["Every transition is moved up by 2.69 eV, which makes the least direct gap 4.81 eV, as in HSE06. That is also its band gap, to within 0.02 eV.", "The transition across r²SCAN+U's least direct gap, at L, is forbidden or nearly so: its Kane energy 2|p|²/m is under 0.01 eV. The first transition at that point whose mean Kane energy is 1 eV or more lies 3.05 eV higher.", "Direct absorption that is under 1 per μm, but can still matter in a thick piece, begins at the least direct gap of 4.81 eV.", "Up to 12 eV, the mean ε₂, smoothed by 0.1 eV, has peaks of 4.0 at 8.2 eV and 5.3 at 10.4 eV.", "The shift exceeds the gap that it corrects, so the strength of the absorption near the edge is uncertain. Where that absorption is strong, the index is uncertain too, even at long wavelengths. In a magnet one shift for all transitions is crude, and those within an ion's own shell, which colour many such crystals, are missing. r²SCAN+U misplaces the f levels of Ce, so the transitions from or to them are unreliable.", "The remaining notes are on the crystal's structure and ground state.", "The magnetic order is undecided, since the lowest states are too close to rank with confidence. The spins lie 8.0 Å or more apart and hardly couple, so they would be paramagnetic at all but the lowest temperatures."]}, "run_times": {"this_property": ["HSE06 single point with band energies (10 atoms, 3×3×3 k-mesh, bands at 4 k-points, spin-polarised): 3.6 min on 32 vCPUs (Intel Xeon).", "r²SCAN+U single point with independent-particle optics, 2 runs (10 atoms, 128 k-points, spin-polarised): 30 s (1 k-point for the optics, 34 empty bands) and 9.9 min (74 empty bands, k·p interpolation between the k-points) on 4 vCPUs.", "Together these used 2.6 vCPU-hours."]}}